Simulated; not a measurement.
{"formula": "Cs3Cu2I5", "space_group": "Pnma", "property": "relaxed structure and ground state", "method": {"name": "PBEsol", "program": "dft", "in_general": "The crystal is relaxed with density functional theory in a plane-wave PAW code, using PBEsol, a GGA functional, with spin. DFT starts from a learned potential's guess (PET-MAD or PET-OMat) where that lies near the starting structure, and from the starting structure too where the guess goes far. A few collinear magnetic orders are tried wherever a moment survives, and the relaxation keeps the starting symmetry unless such an order lowers it. All this is at 0 K, for perfectly ordered crystals, without zero-point energy, spin–orbit coupling, a Hubbard U or long-range dispersion forces.", "caveats": ["Spin–orbit coupling, which is left out, may narrow this gap. In our tests on 207 iodides, pooled over methods from PBE and r²SCAN to hybrids and G₀W₀, it took 0.2 eV off the gap in the median, and up to 0.5."]}, "values": {"volume_Å3_per_atom": 40.93, "density_g_per_cm3": 4.71, "formation_energy_eV_per_atom": -0.994, "band_gap_eV": 2.46, "least_direct_gap_eV": 2.46, "magnetic_order": "none"}, "structure": {"cell": {"a": 10.05, "b": 11.525, "c": 14.137}, "sites": [["Cs", "4c", 0.0878, 0.25, 0.0488], ["Cs", "8d", 0.0533, 0.5121, 0.3241], ["Cu", "4c", 0.2119, 0.25, 0.4528], ["Cu", "4c", 0.2336, 0.25, 0.6246], ["I", "4c", 0.1593, 0.25, 0.7921], ["I", "4c", 0.2945, 0.25, 0.2838], ["I", "4c", 0.4621, 0.25, 0.0118], ["I", "8d", 0.1948, 0.5605, 0.0477]], "relaxed_in": "PBEsol", "starting_structure": "a measured one from the Crystallography Open Database", "before_relaxation": {"space_group": "Pnma", "cell": {"a": 10.174, "b": 11.653, "c": 14.362}, "sites": [["Cs", "4c", 0.0948, 0.25, 0.0506], ["Cs", "8d", 0.0524, 0.5103, 0.3217], ["Cu", "4c", 0.2125, 0.25, 0.4527], ["Cu", "4c", 0.2409, 0.25, 0.6299], ["I", "4c", 0.1574, 0.25, 0.7931], ["I", "4c", 0.3012, 0.25, 0.2837], ["I", "4c", 0.4682, 0.25, 0.0108], ["I", "8d", 0.1918, 0.5609, 0.0516]]}}, "measured": ["Measured at an unlisted temperature: a = 10.174 Å, b = 11.653 Å and c = 14.362 Å (Jiang et al., RSC Advances, 2023; COD 7246300). The relaxed volume is 3.8% smaller. In the measured cell, the relaxed fractional coordinates put every atom within 0.11 Å of its measured place. One Cu atom's nearest Cu in the measured crystal lies at 2.56 Å, and in the relaxed one those two lie 2.44 Å apart. Either the calculation or the measurement may be at fault, since published coordinates are often much less sure than the cell."], "notes_on_the_results": {"notes": ["Relaxed Cs₃Cu₂I₅: space group Pnma, 40 atoms in the primitive cell, 40.93 Å³ per atom, 4.71 g/cm³", "Neighbours: Cs1 has 8 I at 3.70 to 3.92 Å and 1 Cu at 3.78 Å [CsI₈ triangular dodecahedron]. Cs2 has 9 I at 3.82 to 4.27 Å and 2 Cu at 3.87 and 4.04 Å. Cu1 has 1 Cu at 2.44 Å and 4 I (1 at 2.53, 1 at 2.56 and 2 at 2.73 Å) [CuI₄ tetrahedron, angles 104 to 120°]. Cu2 has 1 Cu at 2.44 Å and 4 I (1 at 2.48, 2 at 2.54 and 1 at 3.34 Å) [CuI₄, with angles of 89, 108, 118 and 120°]. I1 has 1 Cu at 2.48 Å and 5 Cs (1 at 3.70, 2 at 3.84 and 2 at 4.01 Å). I2 has 1 Cu at 2.53 Å and 6 Cs (1 at 3.78, 3 at 3.92 and 2 at 4.27 Å). I3 has 2 Cu at 2.56 and 3.34 Å (47° apart) and 5 Cs (1 at 3.80, 2 at 3.82 and 2 at 3.92 Å). I4 has 2 Cu at 2.54 and 2.73 Å (55° apart) and 5 Cs at 3.74 to 4.20 Å.", "Formation energy: −0.994 eV per atom, from bcc Cs (space group Im-3m), fcc Cu (space group Fm-3m) and solid I₂ (space group Cmce).", "Magnetism: no moments survive from a start with parallel spins.", "Band gap (PBEsol): 2.46 eV, direct, at Γ. Spin–orbit coupling, which is left out, may narrow this gap. In our tests on 207 iodides, pooled over methods from PBE and r²SCAN to hybrids and G₀W₀, it took 0.2 eV off the gap in the median, and up to 0.5."]}, "run_times": {"this_calculation": ["The learned potential PET-MAD, first guess at the structure, which DFT may not use (40 atoms): 18 s on 4 vCPUs (AMD EPYC).", "PBEsol single point (40 atoms, 8 k-points, spin-polarised): 46 s on 16 vCPUs (Intel Xeon).", "PBEsol relaxation, 2 runs (40 atoms): 22 s (24 k-points, 2 steps) and 29 s (8 k-points, 7 steps) on 16 vCPUs (AMD EPYC).", "PBEsol single point with band energies, 2 runs (40 atoms, 8 k-points): 28 s (bands at 4 k-points) and 40 s (bands at 33 k-points) on 16 vCPUs.", "Together these used 45 vCPU-minutes."]}}